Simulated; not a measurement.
{"formula": "BaAl4O7", "space_group": "Pnma", "property": "band gap", "method": {"name": "HSE06, without phonons or spin–orbit coupling, but for the values that name the coupling", "program": "dft"}, "notes": ["HSE06's band edges were sought on its k-mesh, at points where the ground state's bands lie at or near their edges, and where its own levels pointed to a narrower gap. So a place that symmetry doesn't fix is usually taken from those bands, and is only rough.", "Coordinates of k are in the reciprocal axes of the conventional cell."], "caution": "The crystal's structure or ground state is in some doubt; see the notes after the results.", "values": {"band_gap_eV": 6.03, "gap_type": "indirect", "valence_top_at": "near k = (0.11, 0, 0.43)", "conduction_bottom_at": "Γ", "least_direct_gap_eV": 6.13, "least_direct_gap_at": "Γ", "band_gap_with_spin_orbit_eV": 6.03}, "structure": {"cell": {"a": 10.265, "b": 12.895, "c": 4.898}, "sites": [["Ba", "4c", 0.1669, 0.25, 0.2266], ["Al", "8d", 0.0922, 0.6319, 0.2934], ["Al", "8d", 0.1569, 0.0016, 0.7994], ["O", "4c", 0.3384, 0.25, 0.7079], ["O", "8d", 0.0693, 0.1162, 0.8026], ["O", "8d", 0.1098, 0.6133, 0.6451], ["O", "8d", 0.19, 0.5313, 0.1449]], "relaxed_in": "r²SCAN", "starting_structure": "a calculated one from the Alexandria database"}, "ground_state": {"method": "r²SCAN", "program": "dft", "energy_above_hull_meV_per_atom": 40, "band_gap_eV": 5.06, "magnetic_order": "none"}, "notes_on_the_results": {"notes": ["Spin–orbit coupling doesn't change the gap in r²SCAN on this structure, and so is taken not to change HSE06's.", "The remaining notes are on the crystal's structure and ground state.", "Another structure of this formula, one built by analogy with a form of SrAl₄O₇, in space group C2/c, lies 24 meV per atom below the crystal."], "on_the_method": {"known_error": "In our tests on 19 crystals other than halides to which it gave over 6 eV, HSE06 missed the measured gap, mostly an edge of absorption, by 0.65 eV on average, and was usually too narrow."}}, "run_times": {"this_property": ["HSE06 single point with band energies (48 atoms, 8 k-points, bands at 5 k-points): 25 s on 32 vCPUs (AMD EPYC).", "r²SCAN+SOC single point with band energies (48 atoms, 16 k-points, with a search for the band edges over many further k-points): 33 s on 16 vCPUs (AMD EPYC).", "Together these used 22 vCPU-minutes.", "Of these, the runs added for a study of the band edges with spin–orbit coupling (methods run: r²SCAN+SOC) used 8.8 vCPU-minutes.", "A calculation may also rest on runs that weren't added for it."]}}